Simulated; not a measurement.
{"formula": "KSb5S8", "space_group": "Pc", "property": "relaxed structure and ground state", "method": {"name": "vdW-DF-cx", "program": "VASP 6.6.1", "in_general": "The crystal is relaxed with density functional theory in VASP, a plane-wave PAW code, using vdW-DF-cx, a nonlocal van der Waals functional, with spin. DFT starts from a learned potential's guess (PET-MAD or PET-OMat) where that lies near the starting structure, and from the starting structure too where the guess goes far. A few collinear magnetic orders are tried wherever a moment survives, and the relaxation keeps the starting symmetry unless such an order lowers it. All this is at 0 K, for perfectly ordered crystals, without zero-point energy, spin–orbit coupling or a Hubbard U. VASP gives the energies, forces and stresses, and our own optimiser moves the atoms and the cell, with the stress corrected for the finite cutoff."}, "values": {"volume_Å3_per_atom": 25.03, "density_g_per_cm3": 4.29, "formation_energy_eV_per_atom": -0.448, "band_gap_eV": 1.36, "least_direct_gap_eV": 1.38, "magnetic_order": "none"}, "structure": {"cell": {"a": 8.148, "b": 19.316, "c": 11.873, "beta": 131.4}, "sites": [["K", "2a", 0, 0.0508, 0], ["K", "2a", 0.072, 0.4421, 0.2646], ["Sb", "2a", 0.0612, 0.1342, 0.7333], ["Sb", "2a", 0.2522, 0.2629, 0.2483], ["Sb", "2a", 0.275, 0.2275, 0.5499], ["Sb", "2a", 0.4437, 0.3672, 0.0521], ["Sb", "2a", 0.4927, 0.0478, 0.4691], ["Sb", "2a", 0.4975, 0.4561, 0.716], ["Sb", "2a", 0.674, 0.1504, 0.2887], ["Sb", "2a", 0.6723, 0.2116, -0.002], ["Sb", "2a", 0.8689, 0.2854, 0.8042], ["Sb", "2a", 0.9045, 0.3521, 0.5278], ["S", "2a", 0.038, 0.157, 0.2165], ["S", "2a", 0.055, 0.4009, 0.8468], ["S", "2a", 0.0798, 0.1102, 0.5364], ["S", "2a", 0.0862, 0.4619, 0.5422], ["S", "2a", 0.2535, 0.2775, 0.7323], ["S", "2a", 0.2842, 0.2237, 0.068], ["S", "2a", 0.4308, 0.084, 0.9585], ["S", "2a", 0.4696, 0.4004, 0.2641], ["S", "2a", 0.5042, 0.3443, 0.5916], ["S", "2a", 0.5139, 0.0341, 0.2738], ["S", "2a", 0.5508, 0.4911, 0.0504], ["S", "2a", 0.6333, 0.196, 0.4666], ["S", "2a", 0.6537, 0.1653, 0.7978], ["S", "2a", 0.8535, 0.3232, 0.0007], ["S", "2a", 0.8815, 0.0187, 0.6896], ["S", "2a", 0.9007, 0.2929, 0.3389]], "relaxed_in": "vdW-DF-cx", "starting_structure": "a calculated one from the Materials Project", "before_relaxation": {"space_group": "Pc", "cell": {"a": 8.375, "b": 19.658, "c": 12.339, "beta": 131.91}, "sites": [["K", "2a", 0, 0.0506, 0], ["K", "2a", 0.0701, 0.4425, 0.2672], ["Sb", "2a", 0.0694, 0.1277, 0.739], ["Sb", "2a", 0.2727, 0.2591, 0.261], ["Sb", "2a", 0.2852, 0.2284, 0.5671], ["Sb", "2a", 0.4382, 0.3729, 0.059], ["Sb", "2a", 0.4984, 0.0451, 0.4709], ["Sb", "2a", 0.4991, 0.4591, 0.72], ["Sb", "2a", 0.6744, 0.1516, 0.2994], ["Sb", "2a", 0.695, 0.2163, 0.0095], ["Sb", "2a", 0.8708, 0.2893, 0.8156], ["Sb", "2a", 0.9265, 0.3507, 0.5367], ["S", "2a", 0.0456, 0.1606, 0.2173], ["S", "2a", 0.0553, 0.4003, 0.8542], ["S", "2a", 0.0817, 0.1117, 0.5479], ["S", "2a", 0.1004, 0.459, 0.5546], ["S", "2a", 0.2536, 0.2793, 0.734], ["S", "2a", 0.3062, 0.2233, 0.0896], ["S", "2a", 0.4256, 0.0807, 0.9591], ["S", "2a", 0.4696, 0.4059, 0.2628], ["S", "2a", 0.5157, 0.341, 0.6089], ["S", "2a", 0.5184, 0.037, 0.2827], ["S", "2a", 0.5389, 0.4934, 0.0532], ["S", "2a", 0.6364, 0.1969, 0.4676], ["S", "2a", 0.6543, 0.1684, 0.8114], ["S", "2a", 0.8676, 0.3228, 0.0107], ["S", "2a", 0.8795, 0.0176, 0.6876], ["S", "2a", 0.9205, 0.2935, 0.3573]]}}, "notes_on_the_results": {"notes": ["Relaxed KSb₅S₈: space group Pc, 56 atoms in the primitive cell, 25.03 Å³ per atom, 4.29 g/cm³", "Neighbours: K1 has 9 S (7 at 3.11 to 3.39 and 2 at 3.83 to 3.91 Å) and 1 Sb at 3.87 Å [1 more S at 4.37 Å]. K2 has 9 S at 3.22 to 3.60 Å. Sb1 has 5 S (3 at 2.48 to 2.55 and 2 at 3.00 to 3.19 Å) [1 more S at 3.54 Å]. Sb2 has 5 S at 2.44 to 3.13 Å [1 more S at 3.50 Å]. Sb3 has 6 S (5 at 2.48 to 2.76 and 1 at 3.34 Å) [SbS₅ square pyramid; 1 more S at 3.70 Å]. Sb4 has 5 S (3 at 2.47 to 2.55 and 2 at 3.12 to 3.28 Å) [SbS₃ trigonal pyramid; 1 more S at 3.47 Å]. Sb5 has 4 S (3 at 2.45 to 2.58 and 1 at 3.09 Å) [SbS₄, all to one side, with angles of 80 to 167°; 1 more S at 3.53 Å]. Sb6 has 4 S at 2.49 to 2.87 Å [SbS₄, all to one side, with angles of 79 to 159°]. Sb7 has 6 S at 2.51 to 3.27 Å [1 more S at 3.59 Å]. Sb8 and Sb9 have 5 S (3 at 2.45 to 2.60 and 2 at 2.88 to 3.00 Å) [more S from 3.51 Å]. Sb10 has 5 S at 2.50 to 3.26 Å [1 more S at 3.52 Å]. S1 has 3 Sb (2 at 2.55 and 1 at 3.34 Å, the nearest two 93° apart) and 1 K at 3.14 Å. S2 has 3 Sb (1 at 2.49, 1 at 2.55 and 1 at 3.26 Å, the nearest two 100° apart) and 1 K at 3.22 Å. S3 and S14 have 3 Sb at 2.48 to 2.81 Å and 1 K at 3.15 to 3.30 Å. S4, S10, S11 and S15 have 2 Sb at 2.45 to 2.55 Å (98 to 115° apart) and 2 K at 3.19 to 3.39 Å. S5 has 4 Sb (2 at 2.48 to 2.63 and 2 at 3.00 to 3.19 Å, the nearest two 94° apart). S6 has 4 Sb (1 at 2.44 and 3 at 2.82 to 3.12 Å) and 1 K at 3.83 Å. S7 has 4 Sb (2 at 2.55 to 2.58 and 2 at 2.99 to 3.27 Å, the nearest two 119° apart) and 1 K at 3.91 Å. S8 has 4 Sb (1 at 2.47 and 3 at 2.87 to 3.13 Å) and 1 K at 3.34 Å. S9 has 3 Sb (1 at 2.56, 1 at 2.64 and 1 at 2.76 Å) and 1 K at 3.60 Å. S12 has 4 Sb at 2.51 to 3.09 Å. S13 has 3 Sb (1 at 2.45, 1 at 2.76 and 1 at 2.88 Å) and 1 K at 3.11 Å. S16 has 5 Sb (2 at 2.50 to 2.66 and 3 at 3.14 to 3.51 Å, the nearest two 93° apart) and 1 K at 3.56 Å. The shortest Sb–Sb distance is 3.53 Å and K–Sb 3.81 Å.", "DFT ends in this structure both from the starting structure and from a learned potential's guess.", "Formation energy: −0.448 eV per atom, from bcc K (space group Im-3m), rhombohedral Sb (space group R-3m) and orthorhombic S₈ (space group Fddd).", "Magnetism: no moments survive from a start with parallel spins.", "Band gap (vdW-DF-cx): 1.36 eV, indirect, from a point near k = (0.28, 0.03, 0.12) to a point near k = (0.18, 0.05, 0.13). At their nearest, the two edges' k-points lie 0.09 Å⁻¹ apart. The least direct gap is 1.38 eV, at a point near k = (0.22, 0.05, 0.13). Here k is in the reciprocal axes of the conventional cell."]}, "run_times": {"this_calculation": ["The learned potential PET-MAD, first guess at the structure, which DFT may not use (56 atoms): 15 s on 4 vCPUs (Intel Xeon).", "VASP, vdW-DF-cx single point, 3 runs (56 atoms): from 10 min (4 k-points, spin-polarised, light settings) to 22 min (16 k-points) on 32 vCPUs, summing to 47 min.", "The learned potential PET-OMat, finite-difference Hessian to precondition DFT's relaxation, 2 runs (56 atoms): 34 to 35 s each on 4 vCPUs (AMD EPYC).", "VASP, vdW-DF-cx relaxation, 2 runs (56 atoms, 4 k-points): 32 min (6 steps) and 54 min (8 steps) on 32 vCPUs (AMD EPYC).", "VASP, vdW-DF-cx single point with band energies (56 atoms, 8 k-points, bands at 136 k-points): 3.9 h on 32 vCPUs (AMD EPYC).", "Together these used 195 vCPU-hours."]}}